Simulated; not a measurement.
{"formula": "ZnInGaTe2Se2", "space_group": "P1", "property": "phonon spectrum", "method": {"name": "harmonic phonons by finite displacements in r²SCAN+rVV10", "program": "The DFT code for the forces and phonopy 4.13 for the dynamical matrices, with our own scripts for the force constants, their interpolation and the sums", "known_error": "In our tests of r²SCAN on insulators without moments, the highest optical frequency at Γ, without any longitudinal shift, was typically 1.3% from the measured one (91 crystals) and the entropy at 298 K 1.2% (62), with nine in ten within about 6 and 4%, but one soft polar mode was 30% too low. Those tests had phonopy's usual interpolation, and not this one, which hasn't been tested against measurement. It's least sure for the softest sound waves, which it can make too stiff or too soft, and so for the displacements, above all in layers, chains or molecules."}, "notes": ["The force constants are from frozen waves at 8 distinct wavevectors, on a superlattice that is at least 11 Å across.", "The LO–TO splitting is from Born charges and ε∞ found by perturbation theory with r²SCAN.", "The optical frequencies at Γ are without the shift of the longitudinal modes.", "The sums over the modes are given whether or not the crystal survives to each temperature, and leave out anharmonicity and thermal expansion.", "An instability between the calculated wavevectors could be missed, as could a weak one to a uniform strain.", "The Debye temperature is that of a Debye spectrum with the same mean frequency, and can lie far from the usual one, which rests on the sound waves.", "Wavevectors q are in the reciprocal axes of the conventional cell.", "The values leave out spin–orbit coupling.", "The remaining notes are on the crystal's structure and ground state.", "The gap in r²SCAN+rVV10 is typically 20 to 30% too narrow, by our tests.", "With spin–orbit coupling a gap in r²SCAN+rVV10 is usually too narrow, so it needn't be nearer the real one than the gap without."], "values": {"has_imaginary_modes": false, "highest_frequency_cm-1": 248, "optical_frequencies_at_gamma_cm-1": [63, 64, 72, 82, 82, 106, 119, 151, 162, 172, 178, 182, 191, 195, 201, 214, 227, 232], "highest_longitudinal_frequency_at_gamma_cm-1": 248, "frequencies_at_zone_boundary_cm-1": {"q = (1/2, 1/2, 1/2)": [35, 42, 48, 49, 56, 63, 74, 83, 109, 135, 152, 156, 171, 176, 186, 190, 197, 206, 214, 232, 238], "q = (1/2, 1/2, 0)": [35, 41, 48, 51, 54, 64, 73, 84, 109, 134, 152, 158, 172, 176, 180, 192, 200, 204, 214, 233, 238], "q = (0, 1/2, 1/2)": [35, 47, 60, 63, 66, 72, 75, 86, 98, 127, 136, 152, 171, 176, 185, 190, 198, 209, 214, 233, 244], "q = (1/2, 0, 0)": [38, 49, 56, 63, 68, 69, 77, 83, 101, 126, 134, 154, 175, 177, 183, 192, 200, 205, 211, 235, 242], "q = (1/2, 0, 1/2)": [38, 49, 57, 64, 66, 69, 75, 83, 101, 125, 135, 155, 174, 175, 188, 192, 195, 209, 211, 235, 241], "q = (0, 1/2, 0)": [43, 50, 53, 62, 65, 72, 75, 81, 102, 126, 134, 159, 172, 177, 186, 191, 196, 211, 213, 233, 238], "q = (0, 0, 1/2)": [48, 48, 54, 58, 60, 66, 69, 76, 90, 119, 149, 162, 169, 175, 182, 194, 203, 212, 221, 235, 241]}, "dispersion_cm-1": {"(ζ, 0, 0)": {"ζ = 0": [0, 0, 0, 63, 65, 72, 82, 82, 107, 119, 151, 162, 172, 182, 186, 193, 195, 202, 217, 231, 242], "ζ = 1/8*": [14, 18, 26, 62, 67, 69, 80, 82, 106, 119, 150, 161, 172, 181, 186, 193, 195, 202, 216, 232, 242], "ζ = 1/4*": [26, 34, 47, 61, 65, 70, 77, 81, 104, 120, 147, 158, 173, 180, 184, 193, 197, 204, 215, 233, 241], "ζ = 3/8*": [35, 45, 56, 59, 67, 70, 77, 82, 102, 122, 140, 155, 174, 178, 183, 192, 199, 205, 213, 234, 241], "ζ = 1/2": [38, 49, 56, 63, 68, 69, 77, 83, 101, 126, 134, 154, 175, 177, 183, 192, 200, 205, 211, 235, 242]}, "(0, ζ, 0)": {"ζ = 0": [0, 0, 0, 63, 64, 72, 81, 82, 108, 119, 152, 162, 172, 178, 183, 191, 201, 213, 216, 227, 238], "ζ = 1/8*": [15, 18, 23, 63, 67, 69, 79, 82, 106, 120, 151, 161, 172, 179, 183, 191, 200, 213, 215, 228, 238], "ζ = 1/4*": [28, 33, 44, 61, 65, 72, 76, 81, 104, 121, 147, 159, 172, 179, 185, 191, 198, 212, 214, 230, 238], "ζ = 3/8*": [39, 45, 55, 58, 64, 73, 74, 81, 103, 123, 139, 159, 172, 178, 186, 191, 196, 212, 214, 232, 238], "ζ = 1/2": [43, 50, 53, 62, 65, 72, 75, 81, 102, 126, 134, 159, 172, 177, 186, 191, 196, 211, 213, 233, 238]}, "(0, 0, ζ)": {"ζ = 0": [0, 0, 0, 63, 64, 72, 82, 82, 108, 119, 151, 162, 173, 178, 182, 193, 198, 214, 215, 227, 240], "ζ = 1/8*": [16, 16, 24, 63, 64, 70, 79, 80, 105, 121, 152, 160, 173, 179, 181, 193, 200, 212, 216, 228, 240], "ζ = 1/4*": [30, 30, 46, 62, 63, 66, 74, 76, 99, 123, 155, 156, 172, 177, 181, 193, 204, 210, 219, 231, 240], "ζ = 3/8*": [42, 42, 57, 60, 62, 67, 69, 72, 94, 121, 151, 160, 171, 176, 182, 193, 204, 211, 220, 234, 241], "ζ = 1/2": [48, 48, 54, 58, 60, 66, 69, 76, 90, 119, 149, 162, 169, 175, 182, 194, 203, 212, 221, 235, 241]}}, "density_of_states": {"bin_width_cm-1": 20, "percent_of_modes": [0, 5, 13, 18, 4, 4, 5, 9, 10, 13, 11, 8, 2]}, "mean_frequency_cm-1": 134, "mean_frequency_by_element_cm-1": {"Zn": 140, "In": 122, "Ga": 168, "Te": 110, "Se": 146}, "debye_temperature_of_the_mean_frequency_K": 258, "widest_gap_cm-1": 7, "branch_groups": [{"branches": 12, "range_cm-1": [0, 162], "kinetic_energy_percent": {"Te": 38, "Se": 28, "In": 14, "Zn": 11}}, {"branches": 9, "range_cm-1": [169, 248], "kinetic_energy_percent": {"Se": 30, "Ga": 21, "Zn": 18, "Te": 16, "In": 14}}], "zero_point_energy_meV_per_atom": 25.0, "vibrational_free_energy_meV_per_atom": {"50 K": 24, "100 K": 18, "200 K": -7, "298 K": -44, "600 K": -199, "1000 K": -465}, "vibrational_entropy_J_per_K_mol_atoms": {"50 K": 6.7, "100 K": 16.6, "200 K": 30.9, "298 K": 40.2, "600 K": 57.3, "1000 K": 69.9}, "isochoric_heat_capacity_J_per_K_mol_atoms": {"50 K": 10.2, "100 K": 18.0, "200 K": 22.7, "298 K": 23.9, "600 K": 24.7, "1000 K": 24.8}, "isochoric_specific_heat_at_298_K_J_per_g_K": 0.252, "mean_on_site_force_constant_N_per_m": {"Zn": 89, "In": 130, "Ga": 138, "Te": 115, "Se": 119}, "rms_displacement_along_one_axis_at_298_K_Å": {"Zn": 0.123, "In": 0.115, "Ga": 0.117, "Te": 0.112, "Se": 0.112}, "rms_displacement_along_one_axis_at_0_K_Å": {"Zn": 0.05, "In": 0.042, "Ga": 0.046, "Te": 0.041, "Se": 0.045}, "rms_displacement_by_axis_at_298_K_Å": {"Zn": {"a": 0.123, "b": 0.123, "c": 0.12}, "In": {"a": 0.113, "b": 0.113, "c": 0.115}, "Ga": {"a": 0.122, "b": 0.122, "c": 0.109}, "Te": {"a": 0.115, "b": 0.11, "c": 0.111}, "Se": {"a": 0.111, "b": 0.115, "c": 0.107}}}, "structure": {"cell": {"a": 5.882, "b": 5.954, "c": 7.055, "alpha": 113.91, "beta": 114.61, "gamma": 89.97}, "sites": [["Zn", "1a", 0, 0, 0], ["In", "1a", 0.5017, 0.4669, 0.0059], ["Ga", "1a", 0.7282, 0.2311, 0.5031], ["Te", "1a", 0.1091, 0.6143, 0.7198], ["Te", "1a", 0.9141, 0.8721, 0.2844], ["Se", "1a", 0.364, 0.3589, 0.2714], ["Se", "1a", 0.6174, 0.0844, 0.7354]], "relaxed_in": "r²SCAN+rVV10", "starting_structure": "a calculated one from the Open Quantum Materials Database"}, "ground_state": {"method": "r²SCAN+rVV10", "program": "dft", "energy_above_hull_meV_per_atom": 28, "magnetic_order": "none"}, "notes_on_the_results": {"notes": ["For the interpolation, each force constant, apart from the dipoles' part, which is summed by Ewald's method, is shared among its pair's periodic images, with weights that fall as the seventh power of their distance, and the shares are then adjusted to meet Born and Huang's conditions of rotational invariance and zero stress. That leaves the modes at the superlattice's own wavevectors as they were calculated.", "The zone's boundary is listed only where a wave doubles the cell. The softest mode there has 39% of its kinetic energy on Te, 19% on Se, 19% on In and 13% on Ga.", "The dispersion's lines are in the reciprocal axes of the conventional cell, and run from Γ up to the wave that doubles the primitive cell. A point with * is interpolated, which is least sure for the lowest branches, and can make a real mode imaginary, or an imaginary one real. At ζ = 0 the longitudinal modes have their shift for that direction."]}, "run_times": {"this_property": ["r²SCAN+rVV10 single point, 190 runs: from 12 s (7 atoms, 192 k-points) to 95 s (14 atoms, 96 k-points) on 16 vCPUs (Intel Xeon), summing to 2.1 h.", "r²SCAN DFPT permittivity and Born charges with their ground state (7 atoms, 96 k-points, 294-point k-mesh for the density and further k-points of its own for the field's response): 3.3 min on 16 vCPUs (Intel Xeon).", "phonopy, phonon spectrum and thermal properties from given force constants (7 atoms): 2 s on 4 vCPUs (AMD EPYC).", "phonopy, phonon spectrum and thermal properties from given force constants (7 atoms): 10 s on 1 vCPU (Intel Xeon).", "phonopy, phonon density of states from given force constants (7 atoms): 4 s on 1 vCPU (Intel Xeon).", "phonopy, phonon dispersion from given force constants (7 atoms): 1 s on 1 vCPU (Intel Xeon).", "Together these used 35 vCPU-hours."]}}